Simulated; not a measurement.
{"formula": "CaSn0.5Ru0.5O3", "space_group": "Pnma", "property": "random alloy", "of": {"alloy": "CaSn1-xRuxO3", "x": 0.5}, "method": {"name": "r²SCAN on a special quasirandom cell of 80 atoms, at 0 K and without the entropy of mixing", "program": "The DFT code, and icet 4.0 for the arrangement", "known_error": "We have no test on such alloys, and in our tests on eight alloys of two metals, the mixing energy missed the measured or fitted one by 17 meV per atom on average, and by 48 in Cu–Au."}, "notes": ["In our tests on metals, r²SCAN made strong magnets' moments 14% too large on average, and gave moments to many that have no magnetic order, which can also shift a mixing energy.", "Without a U, r²SCAN's gap in a compound with moments on an open d shell can be several times too narrow, or missing.", "Spin–orbit coupling is left out, though it is strong on Ru, and can change or remove the moments, and with them the order and any gap.", "The distances are means over each shared site's 6 nearest atoms.", "The formation energy is relative to fcc Ca, hcp Ru, grey Sn and O₂ molecules."], "values": {"mixing_energy_meV_per_atom": 23.7, "interaction_parameter_eV_per_shared_site": 0.473, "formation_energy_eV_per_atom": -2.264, "net_spin_moment_μB_per_atom": 0.2, "mean_sizes_of_spin_moments_in_atomic_spheres_μB": {"Ru": 1.14, "O": 0.08}, "density_g_per_cm3": 5.54, "volume_Å3_per_atom": 11.86, "volume_above_vegards_law_percent": 0.2, "mean_nearest_neighbour_distances_Å": {"Sn–O": 2.05, "Ru–O": 2.01}}, "structure": {"cell": {"a": 5.616, "b": 7.77, "c": 5.438}, "sites": [["Ca", "4c", 0.0555, 0.25, 0.4856], [{"Sn": 0.5, "Ru": 0.5}, "4a", 0, 0, 0], ["O", "4c", 0.467, 0.25, 0.5992], ["O", "8d", 0.2019, 0.5515, 0.6984]], "relaxed_in": "r²SCAN", "starting_structure": "one between the relaxed CaSnO3 and CaRuO3, both begun in the structure of CaSnO3, which is a measured one from the Crystallography Open Database"}, "ground_state": {"method": "r²SCAN", "program": "dft", "energy_above_hull_meV_per_atom": 24}, "notes_on_the_results": {"notes": ["The cell has no gap in r²SCAN, so HSE06 wasn't run.", "The mixing energy takes the end members on the cell's own k-points, and would be 23.5 meV per atom with them on their usual meshes. In our tests on small cells of metals, the k-points left errors of up to 4 meV per atom in the mixing energy.", "The cell's spins were started in the ferromagnetic order that was found for CaRuO3. No other start was tried, so a lower state may exist, and a real alloy's spins may be disordered. The mixing energy is taken from each end member's own lowest state, which for CaSnO3 has no moments.", "The structure is the supercell's average, in CaSnO3's symmetry, and the atoms lie up to 0.10 Å from its sites. A learned potential took the relaxation's first steps, and DFT finished it."]}, "run_times": {"this_property": ["r²SCAN single point, 3 runs (20 atoms): from 10 s (36 k-points, spin-polarised) to 52 s (150 k-points) on 4 vCPUs, summing to 72 s.", "r²SCAN relaxation (20 atoms, 36 k-points, 5 steps): 17 s on 4 vCPUs (Intel Xeon).", "r²SCAN single point with band energies (20 atoms, 36 k-points, bands at 71 k-points): 7 s on 16 vCPUs (AMD EPYC).", "r²SCAN single point with band energies (20 atoms, 36 k-points, bands at 8 k-points): 17 s on 4 vCPUs (Intel Xeon).", "r²SCAN+SOC single point with band energies (20 atoms, 24 k-points, bands at 13 k-points): 12 s on 16 vCPUs (AMD EPYC).", "The learned potential PET-MAD, first guess at the structure, which DFT may not use (20 atoms): 12 s on 4 vCPUs (Intel Xeon).", "r²SCAN single point, 7 runs (20 atoms): from 9 s (36 k-points, spin-polarised) to 22 s (100 k-points, spin-polarised, light settings) on 4 vCPUs (AMD EPYC), summing to 2.1 min.", "r²SCAN single point, 21 runs: from 11 s (20 atoms, 90 k-points, spin-polarised, light settings) to 7.2 min (80 atoms, 5×5×5 k-mesh, spin-polarised) on 16 vCPUs (AMD EPYC), summing to 15 min.", "r²SCAN relaxation, 6 runs (spin-polarised): from 24 s (20 atoms, 200 k-points, 6 steps) to 9.6 min (80 atoms, 60 k-points, 6 steps) on 16 vCPUs (AMD EPYC), summing to 13 min.", "r²SCAN single point with band energies, 2 runs (20 atoms, 392 k-points, spin-polarised): 22 s (bands at 4 k-points) and 31 s (bands at 172 k-points) on 16 vCPUs (AMD EPYC).", "The learned potential PET-OMat, relaxations of the shaken end members, with the choice of their supercell (80 atoms): 27 s on 4 vCPUs (Intel Xeon).", "icet and the learned potential PET-OMat, search for a special quasirandom structure, and its relaxation to start DFT from (80 atoms): 36 s on 4 vCPUs (Intel Xeon).", "Together these used 8.3 vCPU-hours.", "Of these, the runs added for a random alloy's supercell (methods run: r²SCAN, a learned potential) used 8.2 vCPU-hours.", "A calculation may also rest on runs that weren't added for it.", "Its runs, timed or not, include those on its pure end members."]}}